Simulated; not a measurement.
{"formula": "Al2Ti7O15", "space_group": "C2/m", "property": "pair of antisites", "of": {"defect": "Al and Ti on each other's sites", "charge": 0}, "method": {"name": "r²SCAN+U (U = 1.4 eV on Ti) supercell, relaxed in a fixed cell", "program": "dft", "known_error": "It wasn't checked against measurement; in seven tests a larger cell changed it by up to 0.34 eV, and may change it by more where the two atoms aren't neighbours or leave their sites."}, "notes": ["Those differ slightly, which adds to the error of any difference between the runs, and can by itself fail a check.", "An element's sites are numbered in the order in which the structure lists them.", "The remaining notes are on the crystal's structure and ground state.", "r²SCAN+U can choose the wrong magnetic order, or give one to a crystal that really has none.", "A U can give moments to a compound with one d electron that really has none, as it does the metal SrVO₃, and VO₂, whose ions really pair."], "caution": "The crystal's structure or ground state is in some doubt; see the notes after the results.", "structure": {"cell": {"a": 18.06, "b": 2.984, "c": 9.484, "beta": 98.8}, "sites": [["Al", "4i", 0.1586, 0, 0.723], ["Ti", "2a", 0, 0, 0], ["Ti", "4i", 0.1884, 0, 0.3843], ["Ti", "4i", 0.3219, 0, 0.9525], ["Ti", "4i", 0.4907, 0, 0.6511], ["O", "2c", 0, 0, 0.5], ["O", "4i", 0.0074, 0, 0.2121], ["O", "4i", 0.1878, 0, 0.1869], ["O", "4i", 0.2003, 0, 0.9072], ["O", "4i", 0.2259, 0, 0.6017], ["O", "4i", 0.3829, 0, 0.6076], ["O", "4i", 0.3924, 0, 0.3047], ["O", "4i", 0.4255, 0, 0.9907]], "relaxed_in": "r²SCAN+U (U = 1.4 eV on Ti)", "starting_structure": "a measured one from the Crystallography Open Database"}, "values": {"energy_to_exchange_two_nearby_atoms_eV": null}, "ground_state": {"method": "r²SCAN+U", "program": "dft", "energy_above_hull_meV_per_atom": 13, "magnetic_order": "antiferromagnetic", "kind_of_order_is_decided_in_this_method": false}, "notes_on_the_results": {"notes": ["Its energy isn't settled. The crystal itself has a lower form, into which the defect lets it relax. With both atoms back on their own sites, the supercell of 144 atoms relaxes to 8 meV per atom under the crystal, or 1.12 eV in all. There Ti has moved furthest, by 0.14 Å, and to within 0.1 Å the space group is P1. In a metal, so small a gain may come from the sampling of k-points. It changes the moments of atoms over 5.1 Å away by up to 0.3 μB, so the supercell has left the crystal's magnetic state. In a supercell of 144 atoms that repeats every 9.0 Å, the calculation gave 0.74 eV for the exchange of Al–Ti2 (3.43 Å). The swap is set against the supercell relaxed without it, which lies 1.12 eV under the undistorted crystal. A lone swap's energy in this crystal may be very different, so nothing here counts as a value. A learned potential (PET-OMat) gave DFT its first guess.", "The remaining notes are on the crystal's structure and ground state.", "The magnetic order is undecided, since the lowest states are too close to rank with confidence.", "The crystal comes out as a metal with its U, which suits insulators: a U favours moments, and an order of charges or orbitals that would open a gap can be missed."]}, "run_times": {"this_property": ["Choice of a supercell: 1 s on 16 vCPUs (Intel Xeon).", "The learned potential PET-OMat, relaxations of a supercell with an antisite pair (144 atoms, 5 defect positions): 72 s on 16 vCPUs (AMD EPYC).", "r²SCAN+U relaxation in a fixed cell, 6 runs (144 atoms, 12 k-points, spin-polarised): from 19 min (12 steps) to 56 min (43 steps) on 16 vCPUs (AMD EPYC), summing to 3.0 h.", "r²SCAN+U single point, 10 runs (spin-polarised): from 59 s (48 atoms, 36 k-points) to 6.6 min (48 atoms, 324 k-points) on 16 vCPUs (AMD EPYC), summing to 48 min.", "r²SCAN+U single point, 2 runs (144 atoms, 108 k-points, spin-polarised): 18 to 46 min each on 32 vCPUs.", "r²SCAN+U single point, 2 runs (144 atoms, 12 k-points, spin-polarised): 1.8 to 1.9 h each on 16 vCPUs (AMD EPYC).", "r²SCAN+U relaxation in a fixed cell (144 atoms, 12 k-points, spin-polarised, 29 steps): 3.7 h on 32 vCPUs (AMD EPYC).", "Together these used 271 vCPU-hours.", "Its runs, timed or not, include those on the perfect crystal."]}}